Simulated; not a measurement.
{"formula": "CoAl2", "space_group": "P4/mmm", "property": "electric field gradients and quadrupole couplings", "method": {"name": "r²SCAN", "program": "dft", "known_error": "In our tests on 74 crystals, 83 quadrupole couplings of various elements lay typically 10% from the measured ones, and within 25% four times in five, though small ones can be far off."}, "notes": ["The gradients are for atoms at rest. Vzz is the tensor's principal value of largest size. A coupling is the size of eQVzz/h, for the isotope's tabulated quadrupole moment Q (Stone, IAEA, INDC(NDS)-0833, 2021).", "The remaining notes are on the crystal's structure and ground state.", "r²SCAN puts the magnetic metals Cr, Fe and Co too low in energy beside many of their compounds, so one that has been made can seem unstable, most of all where that element is among its competing phases."], "caution": "Some of these results are doubtful; see the notes after them.", "structure": {"cell": {"a": 4.086, "c": 2.627}, "sites": [["Co", "1a", 0, 0, 0], ["Al", "2e", 0, 0.5, 0.5]], "relaxed_in": "r²SCAN", "starting_structure": "a calculated one from the Alexandria database"}, "values": {"sites": {"Co": {"Vzz_1e21_V_per_m2": -2.74, "asymmetry": 0.0, "isotope": "59Co", "quadrupole_coupling_size_MHz": 27.8, "highest_NQR_line_MHz": 5.97}, "Al": {"Vzz_1e21_V_per_m2": 5.84, "asymmetry": 0.47, "Vzz_axis": "at right angles to c", "isotope": "27Al", "quadrupole_coupling_size_MHz": 20.7, "highest_NQR_line_MHz": 5.97}}}, "ground_state": {"method": "r²SCAN", "program": "dft", "energy_above_hull_meV_per_atom": 79, "magnetic_order": "none"}, "notes_on_the_results": {"notes": ["By Löwdin's projections, Al's p orbital along the axis of Vzz holds 0.54 electrons, and the two across it 0.83 each on average. These counts move charge from anions to cations, so they compare only between sites with like neighbours, and to about 0.03 electron. In our tests such counts followed large changes of a gradient, but not always those of about 10%.", "At Co, a coarser mesh of k-points may change the gradient by up to a quarter, or by 0.04 × 10²¹ V/m² where it is small.", "The remaining notes are on the crystal's structure and ground state.", "The crystal's relaxation began in space group I4/mcm with 6 atoms in the primitive cell, and ended within 0.03 Å of the higher symmetry of space group P4/mmm.", "Another structure of this formula, one from Alexandria in space group Fd-3m, lies 34 meV per atom below the crystal."]}, "run_times": {"this_property": ["r²SCAN single point with electric field gradients (3 atoms, 23,276 k-points): 8 s on 16 vCPUs (Intel Xeon).", "r²SCAN single point with electric field gradients (3 atoms, 8,624 k-points): 9 s on 4 vCPUs (Intel Xeon).", "r²SCAN single point (3 atoms, 4,608 k-points): 13 s on 4 vCPUs (Intel Xeon).", "Together these used 3.6 vCPU-minutes."]}}